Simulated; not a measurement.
{"formula": "La4Au3Ga", "space_group": "Pmm2", "property": "relaxed structure and formation energy", "method": {"name": "r²SCAN", "program": "our DFT code", "known_error": "On alloys and other crystals with few anions or none in our tests, it missed measured formation enthalpies by 0.05 eV per atom and volumes by 1.5% on average. Its competing phases and elements may have used any of our builds. Put on one zero, their energies agreed within 0.13 meV per atom in nine of ten, but about one magnetic run in fifty ended in another state."}, "notes": ["A learned potential took the relaxation's first steps, and DFT finished it. No distortion of lower symmetry was looked for, except any that an order of spins or orbitals brings, so the crystal may be unstable against one.", "The values with spin–orbit coupling rest on a further run, with no atom moved. All the others leave it out. In our tests on six compounds, our DFT code and VASP differed by 0.01 eV per atom on average in the coupling's effect on the formation energy.", "The hull is built from a list of measured and predicted phases of these elements, in the same method. Most of those were relaxed by a learned potential and then loosely by DFT, which in a few left the potential's cell as it was.", "In our tests the cohesive energies of 22 transition metals missed by 0.4 eV per atom on average, and a compound carries its elements' errors in proportion.", "The states at the Fermi level are averaged over about 0.1 eV.", "A label such as La1 counts that element's sites, in the structure's order.", "The formation energy is relative to double hcp La, fcc Au and α-Ga.", "Our list of phases has no other structure of this formula, so none was compared."], "values": {"formation_energy_eV_per_atom": -0.813, "energy_above_hull_meV_per_atom": 35, "cohesive_energy_eV_per_atom": 4.42, "band_gap_eV": 0.0, "states_at_fermi_level_per_eV_per_atom": 0.85, "unenhanced_sommerfeld_coefficient_mJ_per_K2_per_mol_of_atoms": 2.0, "density_g_per_cm3": 9.05, "volume_Å3_per_atom": 27.89, "magnetic_order": "none", "formation_energy_with_spin_orbit_eV_per_atom": -0.836, "band_gap_with_spin_orbit_eV": 0.0, "states_at_fermi_level_with_spin_orbit_per_eV_per_atom": 0.83, "dimensions_of_bonding": 3, "is_polar": true, "nearest_neighbours_Å": {"Au–Ga": 3.02, "Au–Au": 3.08, "La–Au": 3.17, "La–Ga": 3.19}, "neighbours": {"La1": "4 Ga at 3.19 Å, 3 Au (1 at 3.21 and 2 at 3.26 Å) and 2 La at 3.93 Å", "La2": "5 Au (4 at 3.18 and 1 at 3.22 Å), 2 Ga at 3.23 Å and 2 La at 3.93 Å", "La3": "7 Au (4 at 3.17, 2 at 3.26 and 1 at 3.27 Å) and 2 La at 3.93 Å", "La4": "6 Au (4 at 3.18 and 2 at 3.29 Å), 1 Ga at 3.26 Å and 2 La at 3.93 Å", "Au1 and Au2": "2 Au at 3.08 Å and 7 La at 3.17 to 3.29 Å", "Au3": "2 Ga at 3.02 Å and 7 La (4 at 3.18, 2 at 3.26 and 1 at 3.27 Å)", "Ga": "2 Au at 3.02 Å and 7 La (4 at 3.19, 2 at 3.23 and 1 at 3.26 Å)"}, "lowest_mixture_of_other_formulas": [{"formula": "LaAu", "space_group": "Cmcm", "share_of_atoms": 0.75, "formation_energy_eV_per_atom": -0.9, "structure_is_from": "the Materials Project"}, {"formula": "LaGa", "space_group": "Cmcm", "share_of_atoms": 0.25, "formation_energy_eV_per_atom": -0.69, "structure_is_from": "the Materials Project"}], "energy_above_that_mixture_meV_per_atom": 35}, "structure": {"cell": {"a": 4.097, "b": 4.716, "c": 11.55}, "sites": [["La", "1a", 0, 0, 0], ["La", "1b", 0, 0.5, 0.2723], ["La", "1c", 0.5, 0, 0.5024], ["La", "1d", 0.5, 0.5, 0.7741], ["Au", "1a", 0, 0, 0.7223], ["Au", "1b", 0, 0.5, 0.5507], ["Au", "1c", 0.5, 0, 0.2194], ["Ga", "1d", 0.5, 0.5, 0.0565]], "relaxed_in": "r²SCAN", "before_relaxation": {"source": "a calculated one from the Alexandria database", "space_group": "Pmm2", "cell": {"a": 4.046, "b": 4.791, "c": 11.586}, "sites": [["La", "1a", 0, 0, 0], ["La", "1b", 0, 0.5, 0.276], ["La", "1c", 0.5, 0, 0.5042], ["La", "1d", 0.5, 0.5, 0.7779], ["Au", "1a", 0, 0, 0.7235], ["Au", "1b", 0, 0.5, 0.5528], ["Au", "1c", 0.5, 0, 0.2213], ["Ga", "1d", 0.5, 0.5, 0.0581]]}}, "notes_on_the_results": {"notes": ["No lower state came from starting with parallel or opposed spins. The relaxation ended with a net 0.17 μB in its cell of 8 atoms, which counts as only a trace, so the final run had no spin."]}, "run_times": {"relaxation_and_ground_state": ["The learned potential PET-MAD, first guess at the structure, which DFT may not use (8 atoms): 18 s on 4 vCPUs (AMD EPYC).", "Our DFT code, r²SCAN single point, 10 runs (8 atoms): from 18 s (168 k-points, light settings) to 1.8 min (168 k-points, spin-polarised, light settings) on 4 vCPUs (AMD EPYC), summing to 7.0 min.", "Our DFT code, r²SCAN single point, 4 runs (16 atoms, spin-polarised, light settings): from 29 s to 54 s (both of those: 84 k-points) on 16 vCPUs (AMD EPYC), summing to 2.9 min.", "Our DFT code, r²SCAN relaxation (8 atoms, 168 k-points, spin-polarised, 10 steps): 90 s on 16 vCPUs (AMD EPYC).", "Our DFT code, r²SCAN single point with band energies (8 atoms, 210 k-points, bands at 186 k-points): 18 s on 16 vCPUs (AMD EPYC).", "Our DFT code, r²SCAN single point with density of states (8 atoms, 108 k-points, 864-point k-mesh for the density of states): 17 s on 16 vCPUs (AMD EPYC).", "Our DFT code, r²SCAN+SOC single point with density of states (8 atoms, 108 k-points, 864-point k-mesh for the density of states): 52 s on 16 vCPUs (AMD EPYC).", "Together these used 2.0 vCPU-hours."]}}